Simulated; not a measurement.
{"formula": "Ba4IrBr4", "space_group": "C2/m", "property": "electric field gradients and quadrupole couplings", "method": {"name": "r²SCAN+rVV10", "program": "dft", "known_error": "These runs use's own PAW data, which differ from the ground state's."}, "notes": ["The gradients are for atoms at rest. Vzz is the tensor's principal value of largest size. A coupling is the size of eQVzz/h, for the isotope's tabulated quadrupole moment Q (Stone, IAEA, INDC(NDS)-0833, 2021). A site's number counts its element's sites in the structure's order.", "Spin–orbit coupling is left out, which can move the gradients at and beside Ir. In our tests it moved some heavy elements' by next to nothing, and Bi's in Bi₂Se₃ by over half."], "caution": "The crystal's structure or ground state is in some doubt; see the notes after the results.", "structure": {"cell": {"a": 16.222, "b": 4.721, "c": 9.038, "beta": 111.29}, "sites": [["Ba", "4i", 0.1597, 0, 0.2723], ["Ba", "4i", 0.4229, 0, 0.1569], ["Ir", "2a", 0, 0, 0], ["Br", "4i", 0.2347, 0, 0.8293], ["Br", "4i", 0.3872, 0, 0.5227]], "relaxed_in": "r²SCAN+rVV10", "starting_structure": "a calculated one from the Alexandria database"}, "values": {"sites": {"Ba1": {"Vzz_1e21_V_per_m2": 5.65, "asymmetry": 0.46, "isotope": "137Ba", "quadrupole_coupling_size_MHz": 32.2, "highest_NQR_line_MHz": 16.7}, "Ba2": {"Vzz_1e21_V_per_m2": -4.99, "asymmetry": 0.23, "isotope": "137Ba", "quadrupole_coupling_size_MHz": 28.5, "highest_NQR_line_MHz": 14.4}, "Ir": {"Vzz_1e21_V_per_m2": 25.4, "asymmetry": 0.21, "Vzz_axis": "towards a neighbouring Ba", "isotope": "191Ir", "quadrupole_coupling_size_MHz": 501, "highest_NQR_line_MHz": 252}, "Br1": {"Vzz_1e21_V_per_m2": -4.95, "asymmetry": 0.59, "isotope": "79Br", "quadrupole_coupling_size_MHz": 36.9, "highest_NQR_line_MHz": 19.5}, "Br2": {"Vzz_1e21_V_per_m2": -2.03, "asymmetry": 0.69, "isotope": "79Br", "quadrupole_coupling_size_MHz": 15.1, "highest_NQR_line_MHz": 8.14}}}, "ground_state": {"method": "r²SCAN+rVV10", "program": "dft", "energy_above_hull_meV_per_atom": 22, "magnetic_order": "none"}, "notes_on_the_results": {"notes": ["By Löwdin's projections in the DFT code, Ir's d orbitals hold 8.36 electrons, and dxy + dx²−y² − (dxz + dyz)/2 − dz² is +0.10, with z along the axis of Vzz. These counts move charge from anions to cations, so they compare only between sites with like neighbours, and to about 0.03 electron. A positive imbalance makes Vzz more positive, but uneven p orbitals, which aren't counted, often outweigh it.", "The gradient at Ir is less sure than the known error says.", "At Ba1, Ba2, Br1 and Br2, a coarser mesh of k-points may change the gradient by up to a quarter, or by 0.04 × 10²¹ V/m² where it is small.", "The remaining notes are on the crystal's structure and ground state.", "The crystal's relaxation moved far from the starting structure."]}, "run_times": {"this_property": ["r²SCAN+rVV10 single point with electric field gradients (9 atoms, 1,323 k-points): 95 s on 16 vCPUs (Intel Xeon).", "r²SCAN+rVV10 single point with electric field gradients on a coarser k-mesh as a check (9 atoms, 588 k-points): 2.0 min on 4 vCPUs (Intel Xeon).", "r²SCAN+rVV10 single point (9 atoms, 288 k-points): 26 s on 16 vCPUs (Intel Xeon).", "Together these used 40 vCPU-minutes."]}}